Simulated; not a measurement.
{"formula": "Mg2CoB6", "space_group": "Pbam", "property": "optical response and colour of a metal", "method": {"name": "r²SCAN", "program": "dft", "known_error": "In our tests on 21 metals, its reflectance near 633 nm missed the measured one by 4 percentage points in the median, but by 19 to 28 in copper, TiN and AuAl₂, and in an earlier test by 38 in VN."}, "notes": ["The spectrum is that of independent particles, without local fields or spin–orbit coupling. The free electrons' damping isn't calculated, but taken as 0.1 eV. The transitions between bands are smeared by 0.1 eV, and their lifetimes, which would smooth peaks and dips, are left out.", "A reflectance is a flat surface's at normal incidence, and the colour is that of its mirror reflection in daylight. They and ε are means over polarisations. The film is free-standing and has that mean ε, and the sunlight is AM1.5G. The sphere is far smaller than the wavelength, and a value for a range is a mean over photon energy. The dip is the lowest clear local minimum from 390 to 750 nm, and its place is only rough.", "The lowest plasmon is taken as the first energy at which ε₁ rises through zero with an ε₂ under 2, or under 5 if that zero is sharp. The strongest peak of energy loss can lie far higher. Over 8 eV ε₁ often grazes zero, so the plasmon can be many eV wide, and another zero could have counted. Its energy hasn't been tested against measurement."], "values": {"unscreened_plasma_energy_of_free_electrons_eV": 2.39, "least_unscreened_plasma_energy_over_polarisations_eV": 1.6, "polarisation_of_plasmon_and_onset": "along c", "lowest_plasmon_eV": 21.23, "interband_onset_eV": null, "reflectance_percent": {"450 nm": 40, "550 nm": 42, "633 nm": 41, "650 nm": 41}, "permittivity_at_633_nm": {"ε1": 10, "ε2": 13}, "dip_in_reflectance": {"wavelength_nm": 420, "reflectance_percent": 39}, "interband_ε2": {"0.5 eV": 8.4, "0.75 eV": 10, "1 eV": 9.8, "1.25 eV": 11, "1.5 eV": 15, "2 eV": 13, "3 eV": 13, "5 eV": 6.4}, "colour_CIELAB": {"L*": 71, "a*": -1, "b*": 2, "C*": 2}, "sunlight_absorbed_by_an_opaque_piece_percent": 58, "daylight_through_a_10_nm_film_percent": 31, "width_of_hyperbolic_range_eV": 0.21, "absorption_of_a_small_sphere_in_water_um2_per_um3": {"400 to 700 nm": 11, "700 to 1350 nm": 4.3}, "mean_interband_ε2_from_800_to_2500_nm": 11}, "structure": {"cell": {"a": 8.767, "b": 11.022, "c": 3.237}, "sites": [["Mg", "4g", 0.0569, 0.1306, 0], ["Mg", "4g", 0.1755, 0.4148, 0], ["Co", "4g", 0.1416, 0.6815, 0], ["B", "4h", 0.0169, 0.2887, 0.5], ["B", "4h", 0.0558, 0.5664, 0.5], ["B", "4h", 0.0961, 0.974, 0.5], ["B", "4h", 0.1308, 0.8171, 0.5], ["B", "4h", 0.2063, 0.2375, 0.5], ["B", "4h", 0.2479, 0.0808, 0.5]], "relaxed_in": "r²SCAN", "starting_structure": "a calculated one from the Open Quantum Materials Database"}, "ground_state": {"method": "r²SCAN", "program": "dft", "energy_above_hull_meV_per_atom": 0, "magnetic_order": "none"}, "notes_on_the_results": {"notes": ["The free electrons' plasma energy is 2.39 eV (1.6 along a, 1.8 along b and 3.3 along c). The plasmon is given for light polarised along c, where the crystal conducts best. That polarisation's ε₁ first rises through zero at 0.82 eV, but with an ε₂ of 9.1 that is too damped to count as a plasmon. The lowest zero that is sharp, or has little loss, is the plasmon at 21.23 eV.", "Up to 8 eV, the mean ε₂ of the transitions between bands has local peaks of 15 at 1.5 eV and 15 at 3.2 eV. For light polarised along c, the ε₂ of the transitions between bands is already over 1 at 0.3 eV, the lowest energy that is looked at, so no onset is given. A clear window, in which it stays under 1 just above the plasmon, is looked for only where the plasmon lies under 5 eV.", "At 633 nm, depending on the polarisation, it reflects 42% along a, 39% along b and 42% along c, a contrast of 3 points.", "The absorption of a small sphere of it in water has no strong, clear peak between 0.5 and 5 eV, but rises to 51 μm² per μm³ by 5 eV. The sphere's plasmon needs ε₁ near −3.5 and a small ε₂.", "From 0.40 eV to 0.61 eV the crystal is hyperbolic: ε₁ is negative for one polarisation and positive for another, and in both larger in size than ε₂. The loss matters least at 0.53 eV, where ε is 17 + 11i along a, 9.0 + 12i along b and −22 + 14i along c. Its lower end is set by the positive ε₁, and just beyond it ε is 12 + 12i along a. Its upper end is set by the negative ε₁, and just beyond it ε is −11 + 12i along c."]}, "run_times": {"this_property": ["r²SCAN single point with independent-particle optics (36 atoms, 192 k-points, 96-point k-mesh for the optics, 242 bands, k·p interpolation between the k-points): 2.8 min on 16 vCPUs (Intel Xeon)."]}}